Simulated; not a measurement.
{"formula": "HfTaB4", "space_group": "Immm", "property": "electric field gradients and quadrupole couplings", "method": {"name": "r²SCAN", "program": "dft", "known_error": "In our tests on 74 crystals, 83 quadrupole couplings of various elements lay typically 10% from the measured ones, and within 25% four times in five, though small ones can be far off."}, "notes": ["The gradients are for atoms at rest. Vzz is the tensor's principal value of largest size. A coupling is the size of eQVzz/h, for the isotope's tabulated quadrupole moment Q (Stone, IAEA, INDC(NDS)-0833, 2021).", "Spin–orbit coupling is left out, which can move the gradients at and beside Hf and Ta. In our tests it moved some heavy elements' by next to nothing, and Bi's in Bi₂Se₃ by over half."], "caution": "Some of these results are doubtful; see the notes after them.", "structure": {"cell": {"a": 3.116, "b": 5.385, "c": 6.763}, "sites": [["Hf", "2a", 0, 0, 0], ["Ta", "2c", 0.5, 0.5, 0], ["B", "8l", 0, 0.3337, 0.2498]], "relaxed_in": "r²SCAN", "starting_structure": "a calculated one from the Open Quantum Materials Database"}, "values": {"sites": {"Hf": {"Vzz_1e21_V_per_m2": 10.1, "asymmetry": 0.0, "isotope": "177Hf", "quadrupole_coupling_size_MHz": 827, "highest_NQR_line_MHz": 177}, "Ta": {"Vzz_1e21_V_per_m2": 9.58, "asymmetry": 0.19, "isotope": "181Ta", "quadrupole_coupling_size_MHz": 734, "highest_NQR_line_MHz": 157}, "B": {"Vzz_1e21_V_per_m2": -0.19, "asymmetry": 0.86, "Vzz_axis": "at 40° to its shortest bond (to B)", "isotope": "11B", "quadrupole_coupling_size_MHz": 0.189, "highest_NQR_line_MHz": 0.105}}}, "ground_state": {"method": "r²SCAN", "program": "dft", "energy_above_hull_meV_per_atom": 23, "magnetic_order": "none"}, "notes_on_the_results": {"notes": ["By Löwdin's projections, B's p orbital along the axis of Vzz holds 0.89 electrons, and the two across it 0.86 each on average. These counts move charge from anions to cations, so they compare only between sites with like neighbours, and to about 0.03 electron. In our tests an imbalance of under 0.2 electron followed the gradient poorly.", "At Hf and Ta, a coarser mesh of k-points may change the gradient by up to a quarter, or by 0.04 × 10²¹ V/m² where it is small.", "Where the asymmetry is near 1, Vzz's sign and axis say little."]}, "run_times": {"this_property": ["r²SCAN single point with electric field gradients (6 atoms, 6,912 k-points): 13 s on 16 vCPUs (AMD EPYC).", "r²SCAN single point with electric field gradients (6 atoms, 3,200 k-points): 19 s on 4 vCPUs (AMD EPYC).", "r²SCAN single point (6 atoms, 1,728 k-points): 10 s on 4 vCPUs (AMD EPYC).", "Together these used 5.4 vCPU-minutes."]}}